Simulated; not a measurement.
{"formula": "AgInF4", "space_group": "Cmmm", "property": "dielectric response", "method": {"name": "r²SCAN perturbation theory, at 0 K", "program": "dft", "known_error": "In our tests against measurements, in r²SCAN, electronic permittivities under 5, in transition metals' compounds, were typically 10% off (4 crystals), and static ones under 20 were 4% off (85, mostly measured at room temperature)."}, "notes": ["In our tests on crystals that have gaps under 1.5 eV and no Pb or Bi, the electronic permittivity was up to 40% off.", "The indices and the reflectance, at normal incidence, hold well below the gap and above the vibrations, and the polarisability is by Clausius and Mossotti's relation. A single permittivity is a mean over directions, and the single index and the reflectance follow from the mean electronic permittivity. The principal indices are listed lowest first, and the birefringence is their spread.", "Tensors have x along a and y in the plane of a and b, and a Born tensor is that of the atom at its site's listed position, with a row for each direction of the field. An element's sites are numbered in the structure's order.", "The listed frequencies are harmonic, at Γ and transverse, with each degenerate set given once, and a negative one is imaginary. Stability away from Γ wasn't calculated.", "The remaining notes are on the crystal's structure and ground state.", "r²SCAN puts Cu's and Ag's filled d levels too high, so such a compound's gap is typically 1 to 2 eV too narrow, and can close."], "caution": "Some of these results are doubtful; see the notes after them.", "structure": {"cell": {"a": 7.474, "b": 7.681, "c": 3.363}, "sites": [["Ag", "2a", 0, 0, 0], ["In", "2c", 0.5, 0, 0.5], ["F", "4h", 0.2296, 0, 0.5], ["F", "4i", 0, 0.3277, 0]], "relaxed_in": "r²SCAN", "starting_structure": "a calculated one from the Alexandria database"}, "values": {"static_permittivity": 6.48, "electronic_permittivity": 2.53, "ionic_permittivity": 3.95, "refractive_index": 1.59, "principal_refractive_indices": [1.54, 1.611, 1.623], "birefringence": 0.083, "reflectance_below_the_gap": 0.052, "electronic_polarisability_Å3_per_formula_unit": 7.8, "static_permittivity_tensor": [[5.61, 0, 0], [0, 7.56, 0], [0, 0, 6.28]], "electronic_permittivity_tensor": [[2.63, 0, 0], [0, 2.37, 0], [0, 0, 2.6]], "born_charges_e": [{"site": "Ag", "mean": 1.34, "tensor": [[1.45, 0, 0], [0, 1.26, 0], [0, 0, 1.32]]}, {"site": "In", "mean": 3.12, "tensor": [[3.22, 0, 0], [0, 2.59, 0], [0, 0, 3.53]]}, {"site": "F1", "mean": -1.08, "tensor": [[-1.63, 0, 0], [0, -0.61, 0], [0, 0, -1.0]]}, {"site": "F2", "mean": -1.15, "tensor": [[-0.71, 0, 0], [0, -1.31, 0], [0, 0, -1.42]]}], "infrared_active_frequencies_cm-1": [68, 82, 122, 137, 197, 217, 354, 366, 504], "permittivity_that_each_adds": [0.05, 1.34, 0.63, 0.08, 0.87, 0.13, 0.32, 0.31, 0.24], "other_optical_frequencies_cm-1": [-14, 158, 198, 297, 368, 497], "highest_polar_longitudinal_frequency_cm-1": 572}, "ground_state": {"method": "r²SCAN", "program": "dft", "energy_above_hull_meV_per_atom": 60, "magnetic_order": "none"}, "notes_on_the_results": {"notes": ["The least direct gap is only 1.44 eV in r²SCAN, whose gaps are usually too narrow, so the electronic permittivity and the figures that grow with it may be too large. In our tests r²SCAN's ε∞ was 7% above measurement in GaAs, but 29% in Cu₂O, whose band edge has d states.", "Of the 3.95 that the ions add to the mean permittivity, 1.34 comes from the vibration at 82 cm⁻¹ (kinetic energy 50% F and 47% Ag), 0.87 from that at 197 cm⁻¹ (82% F and 13% Ag) and 0.63 from that at 122 cm⁻¹ (55% Ag and 36% F).", "The lowest optical vibration's kinetic energy is 100% F, and the highest one's 81% F and 19% In.", "The lowest frequency is too near zero to tell whether the crystal would distort, since for such a vibration a real one under 29 cm⁻¹ can't be told from an imaginary one.", "By site, the lowest vibration's kinetic energy is 63% F1 and 37% F2.", "The structure's symmetry forbids piezoelectricity.", "The remaining notes are on the crystal's structure and ground state.", "Another structure of this formula, one from OQMD in space group P2_1/c, lies 41 meV per atom below the crystal."]}, "run_times": {"this_property": ["r²SCAN DFPT Γ-point phonons, permittivity and Born charges with their ground state (6 atoms, 216 k-points, further k-points of its own for the field's response): 13 s on 16 vCPUs (AMD EPYC)."]}}